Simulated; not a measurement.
{"material": "amorphous C₉₀Si₁₀ at 3.299 g/cm³", "nominal_atomic_percent": {"C": 90.0, "Si": 10.0}, "how_its_cells_were_made": "Learned potentials (NEPs) cooled 6 melts of about 100 atoms (starting temperature 5300 to 6000 K) at 46 to 840 K/ps, at the stated density. Of several coolings of each, the amorphous one of lowest energy was annealed by the learned potential PET-MAD. The amorphous ones were 6 from NEP89. VASP, in r²SCAN+rVV10 without spin, then relaxed each glass's atoms at 0 K. Springs hindered gas molecules from forming while it was hot. The density is an input. So fast a quench leaves far more dangling bonds than a real film has, and the composition may really crystallise or unmix.", "cell": "Number 3 of 6. One cell's values scatter about the glass's.", "atoms_in_the_cell": {"C": 90, "Si": 10}, "structure": {"method": "A learned potential's quench, last relaxed in r²SCAN+rVV10 by our DFT code.", "cubic_cell_side_angstrom": 8.817, "positions_angstrom": {"C": [[4.26, 5.35, 0.22], [7.47, 3.24, 4.07], [5.62, 2.6, 0.81], [3.81, 1.38, 3.21], [0.78, 1.85, 3.95], [2.44, 6.51, 1.22], [5.39, 5.36, 8.06], [0.29, 0.14, 1.94], [3.75, 1.39, 8.46], [7.7, 0.38, 1.5], [8.57, 6.69, 2.03], [7.55, 1.17, 5.45], [0.65, 6.43, 6.49], [4.96, 0.49, 8.23], [1.33, 2.36, 1.56], [6.85, 3.42, 0.21], [2.17, 4.58, 4.55], [6.18, 5.07, 5.69], [3.75, 4.6, 6.4], [4.92, 0.46, 3.12], [3.03, 7.96, 3.27], [7.64, 7.99, 6.86], [7.04, 0.53, 6.74], [4.88, 1.89, 6.29], [2.3, 6.04, 4.8], [0.44, 1.55, 2.5], [3.43, 4.0, 5.19], [5.95, 1.27, 3.86], [5.74, 6.47, 5.19], [0.08, 7.87, 2.98], [0.2, 3.39, 3.91], [5.3, 2.98, 7.31], [7.84, 1.94, 2.04], [7.8, 5.72, 4.14], [4.95, 6.16, 1.36], [4.42, 5.79, 2.7], [2.49, 6.7, 3.67], [0.77, 4.19, 5.08], [3.55, 3.97, 0.38], [0.35, 5.8, 7.91], [4.21, 2.71, 2.97], [7.5, 4.89, 6.42], [1.57, 2.66, 7.58], [4.46, 8.07, 3.89], [2.1, 4.52, 3.03], [7.18, 6.87, 1.65], [6.99, 2.6, 5.34], [6.79, 2.79, 7.69], [5.65, 6.87, 7.84], [5.47, 0.58, 6.79], [4.61, 7.64, 1.18], [2.75, 5.38, 7.14], [6.76, 6.85, 4.12], [5.16, 4.47, 6.8], [5.45, 8.76, 1.8], [7.66, 5.61, 7.77], [7.0, 0.47, 4.34], [8.66, 5.4, 5.51], [7.1, 0.76, 0.28], [3.14, 6.19, 8.51], [7.0, 6.97, 7.55], [2.29, 0.17, 5.97], [7.54, 3.37, 6.55], [6.4, 5.88, 1.2], [6.75, 2.34, 2.98], [0.56, 3.7, 1.31], [3.27, 7.62, 8.01], [6.8, 8.23, 2.16], [7.51, 1.4, 7.89], [2.78, 5.78, 2.56], [7.39, 8.14, 3.56], [8.11, 2.96, 0.92], [0.87, 8.8, 0.5], [0.2, 1.28, 5.33], [4.5, 3.37, 4.36], [0.1, 7.81, 6.35], [0.86, 0.08, 5.88], [4.69, 7.86, 8.46], [6.83, 4.59, 4.24], [2.99, 7.71, 6.5], [3.19, 7.83, 1.69], [6.68, 4.96, 0.01], [0.59, 4.35, 2.73], [5.48, 2.31, 5.0], [8.66, 5.59, 2.95], [4.42, 2.8, 8.67], [5.2, 6.7, 3.74], [5.55, 2.92, 2.22], [5.76, 0.96, 0.61], [2.16, 6.42, 6.2]], "Si": [[0.77, 6.93, 0.53], [2.4, 0.75, 4.07], [0.46, 2.88, 6.29], [0.47, 1.74, 8.71], [1.67, 4.33, 8.37], [2.84, 3.28, 1.93], [5.42, 4.44, 3.17], [2.64, 0.16, 0.4], [4.72, 7.89, 5.78], [3.0, 1.74, 6.81]]}}, "density": {"method": "It's an input.", "g_per_cm3": 3.3}, "pressure": {"method": "The static pressure at that density, in r²SCAN+rVV10 by our DFT code.", "known_error": "It was within 1.5 GPa of VASP's in 19 films. It depends on the quench, and isn't a prediction of a deposited film's stress.", "caution": "Some of these results are doubtful; see the notes after them.", "gpa": 15.6, "notes_on_the_results": {"caution": ["At this density the quenched network is strongly compressed, so the values below aren't those of a film that is free of stress."]}}, "thermal_conductivity": {"method": "Calculated by the harmonic theory of Allen and Feldman, in r²SCAN+rVV10 without spin, by our plane-wave PAW DFT code. That relaxed the cell's atoms again at its volume, to 0.003 eV/Å, and found its force constants by perturbation theory, at 500 eV and the k-point (¼, ¼, ¼). They were interpolated to 4×4×4 wavevectors. The long-ranged forces of the Born charges are left out in this cell, where the filled and empty levels at that k-point, which may be a defect's, lie within 0.5 eV, and the levels there are smeared by 0.05 eV. A mode's diffusivity sums its couplings to the others by the heat flux, and we gave that sum's delta function a Gaussian's standard deviation of 2.9 meV, which is four spacings of the lower half of the modes. The modes have Bose–Einstein statistics, and the structure is frozen at every temperature. Anharmonicity, the long free paths of sound waves, any electrons' heat and a film's interfaces are left out.", "known_error": "It failed its check, and can read far too low. For 17 films of silicon nitride, silicon and carbon at room temperature, it gave a median 0.7 of the measured value, and 0.4 to 1.0 for eight in ten. It told them apart no better than one constant does. Hydrogenated silicon came out at a third of the measured value, and a bulk diamond-like carbon at under a tenth. Three carbon films read 0.8 to 1.5 at room temperature, and 0.4 to 0.9 at 100 K.", "cautions": ["Some of these results are doubtful; see the notes after them."], "at_300_k_w_per_m_k": 1.77, "along_x_y_and_z_at_300_k_w_per_m_k": [1.69, 1.82, 1.79], "by_temperature_w_per_m_k": {"100 K": 0.425, "150 K": 0.795, "200 K": 1.16, "250 K": 1.49, "300 K": 1.77, "400 K": 2.18, "500 K": 2.45, "600 K": 2.64}, "notes_on_the_results": {"cautions": ["In this cell, halving or doubling the Gaussian changes the value at 300 K by 15%.", "In this cell, halving or doubling the Gaussian changes the value at 100 K by 45%."]}}, "run_times": ["r²SCAN+rVV10 relaxation, perturbation theory and Allen–Feldman sums in our DFT code (100 atoms): 290 s on 16 vCPUs (AMD EPYC)."]}